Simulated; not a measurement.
{"guest": "Sn", "face": "CsCl-type RuSi(110)", "about": "Sn in place of Ru, from the face inwards. That bears on whether it gathers at the face of a growing film of RuSi, or is buried in it. The face was cut from the crystal with a = 2.93 Å, with Ru and Si outermost.", "method": "Plane-wave PAW DFT in VASP 6.6.1, with its usual datasets at 450 eV. rev-vdW-DF2 made the structures, from the proposals of the learned potential PET-MAD. RPBE, BEEF-vdW and r²SCAN+rVV10 are single points on those, with all lengths scaled to each one's own lattice. The face is an ideal one, in a small cell with no other defect, and energies are electronic unless they say otherwise. The slab is Ru36Si36, 10.4 Å thick with its lowest 24 atoms held, in a cell of 0.73 nm² by 23.9 Å. Its k-mesh is 3×3 for structures and 4×4 shifted for energies, which are extrapolated from a Gaussian smearing of 0.2 eV, and have a dipole correction. The slab's runs have no spin, and each state was tested for a magnet from one start in rev-vdW-DF2. Against rev-vdW-DF2's, lengths are +0.6% in RPBE, +0.3% in BEEF-vdW, -0.6% in r²SCAN+rVV10. The guest is counted from solid α-Sn, and the atom that it replaces from solid Ru, which needn't be in equilibrium with this compound.", "search": "One Ru atom was replaced in each of 3 of its planes. At each site, PET-MAD relaxed 32 starts up to 1.5 Å off the site, and DFT the lowest one or two that stayed within 2.4 Å of it and left the other atoms on theirs. Any structure in which whole planes of the film had slid was set aside, even if lower, since these values are for the unfaulted film. The guest may be lower between the atoms, on top of the face, or where a neighbour has filled the site, none of which is sought here, and nor is any barrier.", "known_errors": ["Our check against measurements, mostly quoted ones, had only lone atoms in pure metals, with no halogen and only two on a lattice site. It added the interstitials' zero-point energies. For the deepest H's energy against the enthalpy of solution in the bulk, in 14 cases (H), rev-vdW-DF2 was off by a mean 0.11 eV (24% of their mean size), and by 21% in the changes between them, which met our mark. The first figure is 42% in RPBE, 52% in BEEF-vdW and 23% in r²SCAN+rVV10. For the face's state against the deepest, beside the enthalpy of segregation, in 15 cases (C, S, Si and H), rev-vdW-DF2 was off by a mean 0.29 eV (23% of their mean size), and by 56% in the changes between them, which missed our mark. The first figure is 25% in RPBE, 25% in BEEF-vdW and 30% in r²SCAN+rVV10. Those on a lattice site were off by 0.70 eV (50%) and 0.75 eV (79%), against measurements that we had marked beforehand as weak.", "In random samples, the differences between a case's states and tops moved by a mean 0.01 eV (1% of their mean size) and at most 0.10 eV, in 174 cases, with two more k-points each way in rev-vdW-DF2. Lone atoms' formation energies then moved by a mean 0.01 eV (1% of their mean size) and at most 0.14 eV, in 171 cases. The Bader charges' grid wasn't tested.", "Our DFT code, a second code with its own datasets, differed on the energies between states and tops by a mean 0.02 eV (1% of their mean size) and at most 0.14 eV, in 122 cases, and in r²SCAN+rVV10 by a mean 0.02 eV (1% of their mean size) and at most 0.15 eV, in 122 cases. It didn't repeat the formation energies.", "On lattice sites, a larger slab moved those differences in rev-vdW-DF2 by a mean 0.11 eV (13% of their mean size) and at most 0.53 eV, in 18 cases, and the formation energies by a mean 0.09 eV (5% of their mean size) and at most 0.59 eV, in 20 cases.", "Between the atoms, a larger slab moved those differences in rev-vdW-DF2 by a mean 0.08 eV (4% of their mean size) and at most 0.37 eV, in 9 cases, and the formation energies by a mean 0.05 eV (4% of their mean size) and at most 0.20 eV, in 9 cases.", "With three times the starts, on the same potential, 1 of 119 states and 1 of 15 tops were new or over 0.05 eV lower."], "sites": [{"site_under_the_outermost_atoms_Å": 0.2, "the_guest_lies": "beside or over the vacancy, rather than in it", "formation_energy_eV": {"rev-vdW-DF2": 1.15, "RPBE": 1.35, "BEEF-vdW": 1.37, "r²SCAN+rVV10": 1.52, "range": "0.37 eV, 27% of their mean size", "signs": "agree"}, "energy_over_that_at_4.2_Å_eV": {"rev-vdW-DF2": -3.62, "RPBE": -3.51, "BEEF-vdW": -3.57, "r²SCAN+rVV10": -3.89, "range": "0.38 eV, 10% of their mean size", "signs": "agree"}, "in_rev-vdW-DF2": {"move_off_the_site_Å": 1.96, "height_over_the_clean_face's_outermost_atoms_Å": 1.65, "nearest_neighbours_Å": {"Ru": [2.81], "Si": [2.86, 2.87]}, "bader_charge_e": 0.44, "largest_move_of_a_film_atom_Å": 0.18, "it_and_its_neighbours_Å": "Sn 0.00 0.00 1.65; Ru -0.70 2.07 -0.12; Si -2.32 0.11 -0.02; Si 1.76 1.53 -0.02"}}, {"site_under_the_outermost_atoms_Å": 2.2, "the_guest_lies": "in the site", "formation_energy_eV": {"rev-vdW-DF2": 3.72, "RPBE": 3.88, "BEEF-vdW": 3.93, "r²SCAN+rVV10": 4.25, "range": "0.53 eV, 13% of their mean size", "signs": "agree"}, "energy_over_that_at_4.2_Å_eV": {"rev-vdW-DF2": -1.05, "RPBE": -0.98, "BEEF-vdW": -1.01, "r²SCAN+rVV10": -1.16, "range": "0.18 eV, 17% of their mean size", "signs": "agree"}, "in_rev-vdW-DF2": {"move_off_the_site_Å": 0.23, "height_over_the_clean_face's_outermost_atoms_Å": -1.97, "nearest_neighbours_Å": {"Ru": [2.68, 2.68, 2.9, 2.9, 3.0, 3.0], "Si": [2.69, 2.69, 2.72, 2.72, 2.8, 2.8, 3.01, 3.01]}, "bader_charge_e": 0.49, "largest_move_of_a_film_atom_Å": 0.55, "it_and_its_neighbours_Å": "Sn 0.00 0.00 -1.97; Ru -1.86 -0.67 -0.16; Ru 1.86 0.67 -0.16; Si 1.52 2.21 -2.06; Si -1.52 -2.21 -2.06; Si 2.61 -0.75 -2.07; Si -2.61 0.75 -2.07; Si 0.52 -1.45 -4.32; Si -0.52 1.45 -4.32; Ru 0.97 -2.72 -2.18; Ru -0.97 2.72 -2.18; Ru 1.91 0.67 -4.19; Ru -1.91 -0.67 -4.19; Si -0.60 1.67 0.46; Si 0.60 -1.67 0.46"}}, {"site_under_the_outermost_atoms_Å": 4.2, "the_guest_lies": "in the site", "formation_energy_eV": {"rev-vdW-DF2": 4.77, "RPBE": 4.86, "BEEF-vdW": 4.94, "r²SCAN+rVV10": 5.41, "range": "0.64 eV, 13% of their mean size", "signs": "agree"}, "in_rev-vdW-DF2": {"move_off_the_site_Å": 0.09, "height_over_the_clean_face's_outermost_atoms_Å": -4.15, "nearest_neighbours_Å": {"Si": [2.68, 2.68, 2.71, 2.71, 2.74, 2.74, 2.78, 2.78], "Ru": [2.82, 2.82, 2.91, 2.91, 2.95, 2.95]}, "bader_charge_e": 0.45, "largest_move_of_a_film_atom_Å": 0.28, "it_and_its_neighbours_Å": "Sn 0.00 0.00 -4.15; Si 1.52 2.21 -4.16; Si -1.52 -2.21 -4.16; Si -2.61 0.75 -4.16; Si 2.61 -0.75 -4.16; Si 0.52 -1.46 -6.40; Si -0.52 1.46 -6.40; Si -0.53 1.47 -1.84; Si 0.53 -1.47 -1.85; Ru 1.90 0.67 -2.18; Ru -1.90 -0.67 -2.18; Ru 0.98 -2.74 -4.21; Ru -0.98 2.74 -4.21; Ru -1.93 -0.68 -6.27; Ru 1.93 0.68 -6.27"}}], "doubts": ["Some of these results are doubtful; see the notes after them."], "notes_on_the_results": {"doubts": ["The state at 2.2 Å isn't the lowest that was found. A structure with one of the film's atoms moved by over 1.5 Å lies 1.83 eV lower, in rev-vdW-DF2 on the structures' mesh, and such structures weren't sought for themselves."]}, "run_times": ["rev-vdW-DF2 single points on a crystal at several volumes in VASP, 3 runs (2 atoms): 370 to 444 s each on 16 vCPUs (AMD EPYC).", "RPBE single points on a crystal at several volumes in VASP, 3 runs (2 atoms): 31 to 45 s each on 16 vCPUs (AMD EPYC, Intel Xeon).", "BEEF-vdW single points on a crystal at several volumes in VASP, 3 runs (2 atoms): 384 to 431 s each on 16 vCPUs (AMD EPYC, Intel Xeon).", "r²SCAN+rVV10 single points on a crystal at several volumes in VASP, 3 runs (2 atoms): 89 to 303 s each on 16 vCPUs (AMD EPYC).", "a search with the learned potential PET-MAD, 4 runs (72 atoms): 60 to 77 s each on 16 vCPUs (AMD EPYC, Intel Xeon).", "rev-vdW-DF2 relaxation of a slab in VASP, with the learned potential PET-MAD choosing the steps, 6 runs (72 atoms): 739 to 2,812 s each on 16 vCPUs (AMD EPYC, Intel Xeon).", "rev-vdW-DF2 single point on a slab in VASP, with Bader's charges by critic2, 4 runs (72 atoms): 531 to 819 s each on 16 vCPUs (AMD EPYC, Intel Xeon).", "RPBE, BEEF-vdW and r²SCAN+rVV10 single points on a slab in VASP, 4 runs (72 atoms): 2,271 to 3,971 s each on 16 vCPUs (AMD EPYC, Intel Xeon).", "rev-vdW-DF2 test for spin in VASP, 4 runs (72 atoms): 1,872 to 4,299 s each on 16 vCPUs (AMD EPYC, Intel Xeon)."]}